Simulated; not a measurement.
{"formula": "RaPuO4(OH)·H2O", "space_group": "P-1", "property": "magnetic ground state among collinear orders", "method": {"name": "r²SCAN+U (U = 1 eV on Pu)", "program": "dft", "known_error": "Our tests don't give its error for the magnetic order of a compound of Np or Pu, and it can choose the wrong order, or give one to a crystal that really has none."}, "notes": ["The moments are spins alone, and a site's is that within a sphere whose radius is about 0.4 of its atom's shortest bond.", "A label such as Pu1 counts that element's sites, in the structure's order.", "The values with spin–orbit coupling rest on a further run, with no atom moved and the spins started along c. All the others leave it out. A small change in an actinide's spin doesn't show that the coupling matters little.", "Nearly all the compounds of Ra from which the hull is built are copies of like elements' compounds, so a missing competing phase is likelier than usual.", "The moments on plutonium are the spins alone, without the orbital moment, which opposes the spin and is usually as large or larger. The real moments on plutonium, and their order, may be quite different, or they may vanish.", "With spin–orbit coupling a gap in r²SCAN+U is usually too narrow, so it needn't be nearer the real one than the gap without."], "caution": "Some of these results are doubtful; see the notes after them.", "values": {"magnetic_order": "ferrimagnetic", "kind_of_order_is_decided_in_this_method": true, "net_moment_μB_per_formula_unit": 0.0, "site_moments_μB": {"Pu1": 1.0, "Pu2": -0.98, "O1": -0.05, "O2": 0.05, "O3": -0.05, "O6": 0.05}, "with_spin_orbit": {"sizes_of_spin_moments_μB": {"Pu": 0.93}}, "without_it_on_the_same_k_points": {"sizes_of_spin_moments_μB": {"Pu": 0.99}}, "list_of_orders": [{"order": "spins opposed in all of the Pu1–Pu2 pairs at 4.23 Å, none at 6.15 Å, all at 6.26 Å and all of the Pu1–Pu1 pairs at 7.07 Å", "energy_meV_per_magnetic_atom": -1.0}, {"order": "the ground state's order (spins opposed in all of the Pu1–Pu2 pairs at 4.23 Å, all at 6.15 Å, all at 6.26 Å and none of the Pu1–Pu1 pairs at 7.07 Å)", "energy_meV_per_magnetic_atom": -0.9}, {"order": "spins opposed in all of the Pu1–Pu2 pairs at 4.23 Å, all at 6.15 Å, none at 6.26 Å and none of the Pu1–Pu1 pairs at 7.07 Å", "energy_meV_per_magnetic_atom": -0.7}, {"order": "parallel spins", "energy_meV_per_magnetic_atom": 0}]}, "structure": {"cell": {"a": 6.845, "b": 7.072, "c": 7.588, "alpha": 89.74, "beta": 65.54, "gamma": 65.41}, "sites": [["Ra", "2i", 0.2136, 0.453, 0.166], ["Pu", "1a", 0, 0, 0], ["Pu", "1h", 0.5, 0.5, 0.5], ["O", "2i", 0.0734, 0.229, 0.9805], ["O", "2i", 0.2142, 0.4959, 0.5379], ["O", "2i", 0.2465, 0.8425, 0.0677], ["O", "2i", 0.2934, 0.8622, 0.6652], ["O", "2i", 0.326, 0.0751, 0.3379], ["O", "2i", 0.4693, 0.4266, 0.7425], ["H", "2i", 0.2627, 0.9512, 0.5722], ["H", "2i", 0.3614, 0.9493, 0.2558], ["H", "2i", 0.4793, 0.0639, 0.3259]], "relaxed_in": "r²SCAN+U (U = 1 eV on Pu)", "starting_structure": "a guess, made by putting other elements into another crystal's structure, with its cell estimated from like compounds, by learned potentials and a fit to DFT's volumes"}, "ground_state": {"method": "r²SCAN+U", "program": "dft", "energy_above_hull_meV_per_atom": 14}, "notes_on_the_results": {"notes": ["By their coarse meshes of k-points, the list's energies can be several meV off.", "Its opposed Pu moments are equal, as in an antiferromagnet, and it counts as ferrimagnetic only because no symmetry relates their sites. Spins are opposed in all of the Pu1–Pu2 pairs at 4.23 Å.", "No state is clearly lower than this one, of those found from 13 collinear starts. The list's distances and energies, per Pu, are from rougher runs with fewer k-points, on the structure relaxed from parallel spins. With the full k-points, and relaxed only where that promised a gain, this state lies 0.9 meV per Pu below parallel spins. Relaxing this order promised next to no gain, so its structure is the one to which the parallel start relaxed. The list leaves out further states, from −0.7 up.", "The electrons with a U may settle in several states, and this is the lowest that a search found in this cell."]}}